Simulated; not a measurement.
{"material": "amorphous Sb₅₃As₁₀Te₃₀S₇", "family": "selector and phase-change alloys", "design": {"base": "Sb", "second": "As", "second_percent": 10, "third": "Te", "third_percent": 30, "fourth": "S", "fourth_percent": 7}, "nominal_atomic_percent": {"As": 10.0, "S": 7.0, "Sb": 53.0, "Te": 30.0}, "method": "A learned potential (a NEP) cooled 6 melts of about 100 atoms (starting temperature 1200 K) at 0.7 to 6.3 K/ps, under 0.3 GPa, and another, PET-MAD, annealed them. r²SCAN+rVV10 then relaxed each glass's atoms and volume at 0 K. The melts were cooled under a load, which was chosen to bring six trial glasses near their measured densities. So fast a quench leaves more disorder than a real glass has, and the composition may really crystallise or unmix. The cells were relaxed in r²SCAN+rVV10 at one k-point, without spin, first by VASP and then more tightly by our DFT code, which moved a cell's atoms by up to 1.00 Å. The density, the neighbours, the spectrum and HSE06's levels are our DFT code's, of the cells as it left them. The moduli, the formation energy and any dielectric constant are VASP's, of the cells as VASP had left them. A cell counts as relaxed if no force is over 0.15 eV/Å. A learned potential proposes how the ions follow a strain or a field, and directions in which it slides are pinned. That can leave one cell's modulus a fifth too high. The moduli are Voigt's averages, an upper bound. Neighbours are counted within 0.4 Å of the sum of their covalent radii but not across four-membered rings, and their means are over the atoms. The mean bond length averages each kind of bond's median. The formation energy is from the elements' crystals and molecules, whose runs had their own cutoff and k-meshes, with no correction. The electrons' responses are plain r²SCAN's. The spectrum is our DFT code's, of independent electrons on a 2×2×2 mesh, with the empty bands raised by HSE06's shift. Tauc's line is fitted where α is 100,000 to 400,000 per cm. The index is at 1550 nm, from that spectrum alone. The index leaves out the defects' absorption, below the Tauc gap or under 0.25 eV in r²SCAN. A nearly gapless cell's index can be a fifth from the others'. The gap between a cell's HSE06 levels is left out where its gap at Γ in r²SCAN+rVV10 is under 0.25 eV, as such a cell may have a lower state with spin. In plain r²SCAN the mean gap of the cells whose HSE06 gaps are given is 0.39 eV at Γ, but 0.18 eV on the spectrum's mesh, so a gap at Γ can overstate a cell's band gap.", "check_against_measurements": {"summary": "Against measurements on chalcogenide films and glasses, this method's mean error, and its root-mean-square error in a change, were: density 3% low and 4% (32 cases, and 1 with no value); Young's modulus 14% low and 20% (32 cases); index 7% high and 11% (18 cases); dielectric constant κ 4% high and 24% (8 cases, and 2 with no value); Tauc gap 22% low and 29% (27 cases). Over amorphous materials of all sorts, they were 1% high and 2% for 50 bond lengths, and 1% high and 13% for 53 coordination numbers. Between like materials the Tauc gap did no better than predicting no change. There were too few cases to judge dielectric constant κ. No formation energy or thermal conductivity was compared. The check didn't have our DFT code's relaxation, spectra and levels, so the errors with those are untested.", "properties": {"density": {"bar": "met", "least_change_taken_as_resolved": "10%"}, "Young's modulus": {"bar": "missed, with an error in a change of 20%, against a bar of 13% and 44% for predicting no change", "least_change_taken_as_resolved": "22%"}, "refractive index": {"bar": "missed, with an error in a change of 11%, against a bar of 3.5% and 22% for predicting no change", "least_change_taken_as_resolved": "13%"}, "mean bond length": {"bar": "missed, with an error in a change of 2.7% among films, against a bar of 2% and 22% for predicting no change", "least_change_taken_as_resolved": "4%"}, "mean coordination number": {"bar": "missed, with an error in a change of 13% (15% among films), against a bar of 10% and 69% for predicting no change", "least_change_taken_as_resolved": "17%"}}, "failed": {"Tauc gap, between like materials": "an error in a change of 29%, against a bar of 9% and 24% for predicting no change"}}, "density_g_per_cm3": {"mean": 5.738, "standard_error": 0.022, "cells": 6}, "youngs_modulus_gpa": null, "refractive_index": {"mean": 5.189, "standard_error": 0.085, "cells": 6}, "tauc_gap_ev": {"mean": 0.472, "standard_error": 0.03, "cells": 6}, "mean_coordination": {"mean": 2.78, "standard_error": 0.03, "cells": 6}, "mean_bond_length_angstrom": {"mean": 2.809, "standard_error": 0.005, "cells": 6}, "formation_energy_ev_per_atom": {"mean": 0.038, "standard_error": 0.002, "cells": 6}, "reuss_lower_bound_on_youngs_modulus_gpa": null, "neighbours": {"As": {"As": {"number": 0.8, "median_distance_angstrom": 2.481}, "Sb": {"number": 2.1, "median_distance_angstrom": 2.703}, "Te": {"number": 0.217, "median_distance_angstrom": 2.633}}, "S": {"Sb": {"number": 2.0, "median_distance_angstrom": 2.492}}, "Sb": {"As": {"number": 0.396, "median_distance_angstrom": 2.703}, "S": {"number": 0.264, "median_distance_angstrom": 2.492}, "Sb": {"number": 1.365, "median_distance_angstrom": 2.912}, "Te": {"number": 1.148, "median_distance_angstrom": 2.883}}, "Te": {"As": {"number": 0.072, "median_distance_angstrom": 2.633}, "Sb": {"number": 2.028, "median_distance_angstrom": 2.883}, "Te": {"number": 0.056, "median_distance_angstrom": 3.047}}}, "spectrum": {"note": "Near and below the gap it includes the defect states that so fast a quench leaves. There one cell's transition can dominate, and so coarse a mesh can exaggerate it. Points that those lowest transitions dominate are left out.", "photon_energy_ev": [1.0, 1.5, 2.0, 2.5, 3.0, 3.5], "epsilon_2": [11.856, 18.23, 22.034, 22.111, 19.975, 16.781]}, "each_cells_hse06_gap_between_levels_at_gamma_ev": [0.374, 0.42, 0.663, 0.727, null, 0.558], "hse06_shift_of_the_spectrum_ev": 0.225, "each_cells_refractive_index": [5.089, 5.292, 5.532, 5.208, 5.058, 4.964], "notes_on_the_results": {"why_null": "Values of youngs_modulus_gpa and reuss_lower_bound_on_youngs_modulus_gpa that aren't known to be sound are left out.", "remarks": ["3 of the 6 melts showed Bragg peaks at first, and ended amorphous only when cooled again, faster.", "Cell 1 gave no response to a field. As VASP had left it, its gap in r²SCAN is under 0.25 eV, which is too narrow for a finite field.", "Cell 2 gave no response to a field. As VASP had left it, its gap in r²SCAN is under 0.25 eV, which is too narrow for a finite field.", "Cell 3 gave no response to a field. As VASP had left it, its gap in r²SCAN is under 0.25 eV, which is too narrow for a finite field.", "Cell 3 gave no elastic constants. The learned potential, which proposes the ions' moves, kept sliding into other minima.", "Cell 4 gave no response to a field. The electrons didn't reach self-consistency.", "HSE06's highest filled and lowest empty levels at Γ may be a defect's.", "HSE06's shift is how much further apart it puts the six levels on each side of the gap, on average, than r²SCAN does.", "Tauc's line is fitted to the cells' mean r²SCAN spectrum of independent electrons, raised by HSE06's shift, where α is 100,000 to 400,000 cm⁻¹.", "The cells that have a spectrum have a mean density of 5.738 g/cm³.", "These cells' mean spectrum absorbs at the index's wavelength (α is about 70,000 cm⁻¹), so that figure is the real part."]}, "run_times": ["melt and quench on a learned NEP in LAMMPS, and an anneal on PET-MAD-S 1.6, 6 runs (98 to 102 atoms): 1,077 to 1,927 s each on 4 vCPUs (AMD EPYC).", "r²SCAN+rVV10 relaxation in our DFT code, 6 runs (98 to 102 atoms): 105 to 197 s each on 8 vCPUs (AMD EPYC).", "r²SCAN optical spectrum and HSE06 levels in our DFT code, 6 runs (98 to 102 atoms): 122 to 204 s each on 16 vCPUs (AMD EPYC)."]}